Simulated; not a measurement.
{"fragment": "Al(Me-amd)Cl", "formula": "AlC4H9N2Cl", "abbreviations": {"Me-amd": "N,N'-dimethylacetamidinate, C4H9N2"}, "face": "RhAl(110)", "about": "Part of a network of reactions for the thermal atomic layer deposition of RhAl on itself. The slab was cut from the crystal at rev-vdW-DF2's lattice (a = 2.990 Å), and is 6.4 Å thick, with its lowest 50% of atoms held and Al and Rh outermost. In rev-vdW-DF2 it had the lowest surface energy of 8 endings of 5 low-index faces that aren't polar, each in its smallest cell, at chemical potentials midway between those of the film's equilibria with its two neighbouring solids. In rev-vdW-DF2's tests of this slab with Cl, CO and an adatom, a finer k-mesh than the energies' moved an energy of adsorption by up to 0.04 eV (2.3%), a wider cell (where the site was the same) by 0.009 eV (0.5%), and more held layers by 0.06 eV (3.7%), where the percentages are of those energies' mean size.", "method": "Plane-wave PAW DFT. rev-vdW-DF2 made the structures and vibrations, from starts that learned potentials proposed, and r²SCAN+rVV10, optB88-vdW and RPBE are single points on those structures. optB88-vdW is close kin to rev-vdW-DF2, so their agreement shows little, and RPBE has no dispersion, so it binds large fragments too weakly. A star marks what is adsorbed. Each fragment is alone in its cell on a clean face, where a film that grows is crowded and rough. Energies are electronic, with no zero-point energy unless they say so. The slab is Al32Rh32, with its lowest 32 atoms held, in a cell of 1.01 nm² by 25 Å, with a dipole correction. Its k-mesh is 2×2 shifted for structures and 3×3 for energies, which are extrapolated from a Gaussian smearing of 0.2 eV. Each energy had a search for lower electronic states. rev-vdW-DF2's also tested for a magnet, and the other methods have spin only where it found one. Free molecules and solids were relaxed in rev-vdW-DF2 too, in cells and meshes of their own, and each method has one cutoff for them and the slab. Atoms count as bonded within 1.22 times the sum of their covalent radii plus 0.1 Å, and hollows of different stacking aren't told apart. Wavenumbers are with the slab held still, so by the reduced mass the stretch of a bond to one of its atoms is too low, by up to about half where that atom is much the lighter.", "search": "The learned potential PET-MAD relaxed 112 starts, which were made by docking it at random sites. It then tried 96 changes to the lowest. Another learned potential relaxed 144 more starts. DFT relaxed 5 of the proposed structures.", "known_errors": ["Against 9 binding energies of H, O and small molecules on Ru, Rh and Ir, derived from measurements, the mean absolute error was 0.33 eV (29% of the mean size) in rev-vdW-DF2, 0.49 (43%) in r²SCAN+rVV10, 0.33 (29%) in optB88-vdW and 0.29 (25%) in RPBE. In rev-vdW-DF2, all of them were too strong. RPBE's error is mostly that of NH₃ and two alkanes, which it binds too weakly or not at all. In rev-vdW-DF2, 7 differences between them of over 0.2 eV (0.61 on average) were 25% off, and 100% had the right sign. So rev-vdW-DF2 missed our pass mark (0.2 eV and 25%, with differences under 50% off and 85% right in sign). Trends between faces are barely tested. No measured case had a halogen, a precursor or a large ligand, or was on Mo or a compound.", "In all 26 whole reactions that were checked against tabulated enthalpies (of metal halides, carbonyls and RuO₄), all four methods put the way from the gaseous precursor to the film too far uphill, by a mean 1.6 to 1.9 eV a molecule (47% to 57% of the mean size). Their spread doesn't show this error, and how it's shared among the steps is unknown.", "A random 75 early fragments were searched again, about three times as hard and from another seed. In rev-vdW-DF2 that found a state over 0.1 eV lower (3% of a mean formation energy) in 6 of them, by at most 0.8 eV. The larger ones among them had had about 50 to 65 starts on PET-MAD, where later ones have 112."], "first_starts_that_became_something_else_on_PET-MAD": {"Al(Me-amd)* + Cl*": 2}, "formation_energy_eV": {"reaction": "Al(solid) + 4 CH4(g) + 2 NH3(g) + HCl(g) → Al(Me-amd)Cl* + 7 H2(g)", "rev-vdW-DF2": 0.28, "r²SCAN+rVV10": 0.64, "optB88-vdW": -0.09, "RPBE": 2.51, "range": "2.60 eV, 295% of their mean size (0.73 eV without RPBE)", "signs": "differ"}, "in_rev-vdW-DF2": {"bonded": "Al to 1 Al and 1 Rh; N to 1 Al", "bonds_to_the_slab_Å": {"Al1–Rh(s)": [2.4], "Al1–Al(s)": [2.94], "N6–Al(s)": [2.21]}, "own_bonds_Å": {"Al1–N6": 2.0, "C2–N6": 1.47, "Al1–C7": 2.43, "N6–C7": 1.39, "C7–C8": 1.49, "Al1–N12": 1.98, "C7–N12": 1.31, "N12–C13": 1.45, "Al1–Cl17": 2.15}, "bader_charge_e": 0.44, "bader_charges_e": {"Al1": 2.2, "C2": 0.31, "N6": -1.44, "C7": 0.96, "C8": 0.01, "N12": -1.35, "C13": 0.33, "Cl17": -0.84}, "work_function_eV": {"clean": 5.05, "with_it": 4.23}, "d_band_centre_of_the_bonded_atoms_when_clean_eV": -1.61, "largest_move_of_a_slab_atom_Å": 0.29, "wavenumbers_cm-1": "22 48 54 63 86 94 102 116 126 164 172 226 239 261 283 310 322 426 496 552 564 602 787 929 1000 1035 1086 1101 1119 1140 1182 1305 1347 1391 1398 1409 1421 1434 1436 1441 1447 1563 2904 2916 2940 2969 2978 2985 3004 3017 3039", "poses_and_their_eV_above_it_on_the_structures_mesh": [["Al to 1 Al and 1 Rh; N to 1 Al", 0.0], ["Al to 1 Al and 1 Rh; N to 1 Al", 0.04], ["Al to 1 Al and 2 Rh; N to 1 Rh", 0.11], ["Al to 1 Rh; Cl to 1 Rh", 0.12]], "structure_Å": "Al1 0.00 0.00 2.21; C2 0.00 -3.05 3.11; H3 -0.13 -2.89 4.19; H4 0.57 -3.98 2.94; H5 -1.00 -3.18 2.66; N6 0.63 -1.88 2.49; C7 1.79 -1.40 3.07; C8 2.86 -2.28 3.62; H9 3.84 -1.79 3.55; H10 2.66 -2.48 4.69; H11 2.88 -3.23 3.08; N12 1.79 -0.09 3.05; C13 2.90 0.74 3.48; H14 3.85 0.43 3.02; H15 2.71 1.78 3.19; H16 3.01 0.70 4.58; Cl17 -1.39 0.55 3.75; Al(s) 0.76 -2.08 0.29; Rh(s) -0.14 0.37 -0.16"}, "run_times": ["a search for a fragment's poses with the learned potential PET-MAD (81 atoms): 586 s on 16 vCPUs (AMD EPYC).", "relaxations with a learned potential, and not DFT (81 atoms): 33 s on one shared H100.", "rev-vdW-DF2 relaxation of a slab, 6 runs (64 to 81 atoms): 21 to 331 s each on 16 vCPUs (AMD EPYC, Intel Xeon).", "rev-vdW-DF2 single point on a slab, with a search for lower electronic states, 3 runs (64 to 81 atoms): 12 to 197 s each on 16 vCPUs (AMD EPYC).", "r²SCAN+rVV10 single point on a slab, with a search for lower electronic states, 2 runs (64 to 81 atoms): 72 to 373 s each on 16 vCPUs (AMD EPYC, Intel Xeon).", "optB88-vdW single point on a slab, with a search for lower electronic states, 2 runs (64 to 81 atoms): 21 to 42 s each on 16 vCPUs (AMD EPYC).", "RPBE single point on a slab, with a search for lower electronic states, 2 runs (64 to 81 atoms): 18 to 48 s each on 16 vCPUs (AMD EPYC, Intel Xeon).", "rev-vdW-DF2 force constants of an adsorbate by finite differences in the DFT code, 3 runs (81 atoms): 339 to 376 s each on 16 vCPUs (AMD EPYC)."]}